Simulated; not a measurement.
{"formula": "Ba2CrF6", "space_group": "Cmce", "property": "effective masses", "method": {"name": "r²SCAN+U without spin–orbit coupling or phonons, as the bare bands' conductivity masses, averaged over each edge's carriers at 300 K", "program": "The DFT code and BoltzTraP2 26.3.1"}, "notes": ["A carrier's mass is the harmonic mean over directions.", "The distance to the next band is the least at one k-point, among the states within 0.1 eV of the edge.", "A density-of-states mass is that of one band with both spins which would hold as many carriers.", "The moments are held in their order, which a real crystal may have lost at 300 K. Another order, even of nearly the same energy, can halve or double a heavy mass.", "Values are capped at 50 mₑ. A heavier mass is only rough, and the interpolation's noise can make it far too light.", "These masses can depend strongly on the U, and with the same U two codes differed by a quarter in one of our tests. Real carriers in such a crystal may hop as small polarons, which are left out.", "Coordinates of k are in the reciprocal axes of the conventional cell.", "The remaining notes are on the crystal's structure and ground state.", "In our tests on five chlorides and bromides, the gap in r²SCAN with a U was up to 1.5 eV too narrow. We have tested no fluoride, whose gap may be several eV too narrow.", "r²SCAN+U can choose the wrong magnetic order, or give one to a crystal that really has none."], "caution": "Some of these results are doubtful; see the notes after them.", "values": {"electron_mass_mₑ": 8.1, "electron_masses_by_direction_mₑ": {"along b": 6.6, "along c": 7.4, "along a": 12}, "electron_density_of_states_mass_mₑ": 5.8, "effective_density_of_conduction_states_at_300_K_per_cm3": 3.5e+20, "conduction_bottom_at": "near k = (1, 0, 0.29)", "distance_to_the_next_conduction_band_of_its_spin_eV": 0.0, "distance_to_the_conduction_bottom_of_the_other_spin_eV": 0.5, "hole_mass_mₑ": 8.5, "hole_masses_by_direction_mₑ": {"along b": 5.3, "along c": 6.3, "along a": "over 50"}, "hole_density_of_states_mass_mₑ": 8.2, "effective_density_of_valence_states_at_300_K_per_cm3": 5.8e+20, "valence_top_at": "near k = (0, 0, 0.2)", "distance_to_the_next_valence_band_of_its_spin_eV": 0.11, "distance_to_the_valence_top_of_the_other_spin_eV": "over 3"}, "structure": {"cell": {"a": 15.96, "b": 5.914, "c": 5.993}, "sites": [["Ba", "8d", 0.3468, 0, 0], ["Cr", "4a", 0, 0, 0], ["F", "8d", 0.1224, 0, 0], ["F", "8e", 0.25, 0.2481, 0.25], ["F", "8f", 0, 0.301, 0.1485]], "relaxed_in": "r²SCAN+U (U = 1 eV on Cr)", "starting_structure": "a calculated one from the Materials Project"}, "ground_state": {"method": "r²SCAN+U", "program": "dft", "energy_above_hull_meV_per_atom": 34, "magnetic_order": "ferromagnetic", "kind_of_order_is_decided_in_this_method": false}, "notes_on_the_results": {"notes": ["Holes, whose edge lies at a point near k = (0, 0, 0.2): 5.26 mₑ along b, 6.26 along c and 250 along a, with a harmonic mean of 8.48. Their density-of-states mass, that of one band with both spins which would hold as many carriers as all their valleys do, is 8.15 mₑ. At the edge's own wavevector, the next band of its spin lies 0.39 eV lower. Among the states within 0.1 eV of the edge, that vertical distance falls to about 0.11 eV. The other spin's edge lies about 4.56 eV lower.", "HSE06 puts the conduction bottom at Γ, so the electrons' masses may differ from these.", "HSE06 puts the valence top at Γ, so the holes' masses may differ from these.", "The remaining notes are on the crystal's structure and ground state.", "The crystal's relaxation moved far from the starting structure.", "The lowest calculated mixture of competing phases rests on the fitted energy of Cr, with which that metal's compounds are usually off by 0.1 eV for each of its atoms, and seldom by over 0.3. Alloys and other metal-rich compounds of Cr are left out in r²SCAN+U, and one of them might lower the mixture.", "The magnetic order is undecided, since the lowest states are too close to rank with confidence."], "on_the_method": {"known_error": "We have no test on magnets or on bands as narrow as its electrons' and holes', whose masses depend strongly on the functional and the U, and whose real carriers often hop as small polarons."}}, "run_times": {"this_property": ["r²SCAN+U single point with band energies, 7 runs (18 atoms, 160 k-points, spin-polarised): from 17 s (bands at 1 k-point) to 48 s (bands at 320 k-points) on 16 vCPUs (AMD EPYC), summing to 3.6 min.", "BoltzTraP2, band interpolation and Boltzmann transport (18 atoms, 4 bands, 431 irreducible k-points): 12 s on 4 vCPUs (AMD EPYC).", "Together these used 59 vCPU-minutes."]}}